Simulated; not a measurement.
{"formula": "YCoC2", "space_group": "Cmcm", "property": "electric field gradients and quadrupole couplings", "method": {"name": "r²SCAN", "program": "dft", "known_error": "In our tests on 74 crystals, 83 quadrupole couplings of various elements lay typically 10% from the measured ones, and within 25% four times in five, though small ones can be far off."}, "notes": ["The gradients are for atoms at rest. Vzz is the tensor's principal value of largest size. A coupling is the size of eQVzz/h, for the isotope's tabulated quadrupole moment Q (Stone, IAEA, INDC(NDS)-0833, 2021).", "The remaining notes are on the crystal's structure and ground state.", "The crystal lies 38 meV per atom above another structure of this formula, one built by analogy with a form of SmCoC₂, in space group Cc.", "r²SCAN puts the magnetic metals Cr, Fe and Co too low in energy beside many of their compounds, so one that has been made can seem unstable, most of all where that element is among its competing phases."], "caution": "Some of these results are doubtful; see the notes after them.", "structure": {"cell": {"a": 4.118, "b": 9.186, "c": 4.852}, "sites": [["Y", "4c", 0, 0.3196, 0.25], ["Co", "4a", 0, 0, 0], ["C", "8g", 0.169, 0.5845, 0.25]], "relaxed_in": "r²SCAN", "starting_structure": "a calculated one from the Alexandria database"}, "values": {"sites": {"Y": {"Vzz_1e21_V_per_m2": 5.8, "asymmetry": 0.95}, "Co": {"Vzz_1e21_V_per_m2": 2.55, "asymmetry": 0.55, "Vzz_axis": "at 44° to its shortest bond (to C)", "isotope": "59Co", "quadrupole_coupling_size_MHz": 25.9, "highest_NQR_line_MHz": 5.37}, "C": {"Vzz_1e21_V_per_m2": -2.27, "asymmetry": 0.64}}}, "ground_state": {"method": "r²SCAN", "program": "dft", "energy_above_hull_meV_per_atom": 38, "magnetic_order": "none"}, "notes_on_the_results": {"notes": ["By Löwdin's projections, Co's d orbitals hold 7.76 electrons, and dxy + dx²−y² − (dxz + dyz)/2 − dz² is +0.22, with z along the axis of Vzz. These counts move charge from anions to cations, so they compare only between sites with like neighbours, and to about 0.03 electron. A positive imbalance makes Vzz more positive, but uneven p orbitals, which aren't counted, often outweigh it.", "At Y and C, a coarser mesh of k-points may change the gradient by up to a quarter, or by 0.04 × 10²¹ V/m² where it is small.", "Where the asymmetry is near 1, Vzz's sign and axis say little.", "The remaining notes are on the crystal's structure and ground state.", "Another structure of this formula, one from the Materials Project in space group Amm2, lies 33 meV per atom below the crystal."]}, "run_times": {"this_property": ["r²SCAN single point with electric field gradients, 2 runs (8 atoms): 10 s (2,058 k-points) and 27 s (4,320 k-points) on 16 vCPUs (Intel Xeon).", "r²SCAN single point (8 atoms, 960 k-points): 41 s on 4 vCPUs (Intel Xeon).", "Together these used 13 vCPU-minutes."]}}